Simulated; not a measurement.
{"title": "Diffusion of Y through Ti₃SiC₂, by Si vacancies", "series": ["Guests in Ti₃SiC₂, on the Si site", "Y in conducting carbides, on a non-metal's site"], "method": "Plane-wave PAW DFT in our DFT code, in a neutral periodic cell of the ideal crystal, of fixed size, at 0 K, with no zero-point energy or spin–orbit coupling. The learned potential PET-OMat-S 1.0 proposed starting structures, and gives none of the values. r²SCAN relaxed them with quicker settings: a 2×2×2 k-mesh, a smearing of 0.2 eV, coarser grids, larger cores for a host's late metals, and plane waves that fade out around 390 eV. r²SCAN's energies are single points at those structures, on a 6×6×4 mesh (interpolated from a coarser one) with that cutoff at 390 eV and a search for lower electronic and magnetic states, and are extrapolated from a smearing of 0.1 eV to none. PBEsol, RPBE and optB86b-vdW gave single points on the coarse mesh, with spin only where r²SCAN has moments and with those structures stretched to each one's own lattice, and take r²SCAN's correction for the mesh.", "search": "The potential found 5 forms and tried 25 paths between them. r²SCAN then made 8 relaxations, screened the saddles that could matter by single points, and made 5 climbing-image elastic bands, from bent starts. No saddle's vibrations were calculated. The search allows one vacancy, within 6.1 Å of the guest, and at most one host atom on a wrong site, so it leaves out clusters of vacancies. This is diffusion through the perfect lattice, while in a real film grain boundaries are often much faster.", "definitions": "The migration barrier is the highest saddle of the lowest path found on which the guest can travel without end, over the defect's lowest form. The pair has to travel as a whole, so the vacancy must also get round the guest, or leave it and come back. A binding energy is positive where the two attract. The activation energies are the highest saddle over the lone guest on its site, with and without the cost of making the vacancy, and hold at low temperature while few guests are paired. But where a vacancy costs less than the binding energy, most guests on these sites are paired in equilibrium, so the one with equilibrium vacancies counts from the pair, and equals the migration barrier. Clusters aren't allowed for. A guest that prefers another sort of site has to pay that difference too. A removed host atom joins its own pure element (hexagonal close-packed Ti; diamond-cubic Si; diamond), so energies for different sites aren't for one equilibrium. A relaxation volume is by how much the defect would swell the crystal at a fixed shape (which the bulk modulus also assumes), and directions are on the conventional cell's three axes.", "known_errors": "Against measurements, the main method's activation energies with equilibrium vacancies, taken at a pure element's chemical potential or midway between the two and not at these records' narrower limits, were 51% off on average (2.25 eV, and at worst 101% too high, for Mo in MoSi₂) for 10 cases in TiC, ZrC, NbC, NiAl, MoSi₂, TiSi₂, CoSi₂ and TiN, and 9 were too high. That misses our mark for the values. The other functionals erred alike. The cell's size and the search's limits explain a part. The rest, which wasn't tested, is probably that real samples are off stoichiometry, and diffuse by clusters of defects or along boundaries. So diffusion in a real film may be many decades faster. The barrier wasn't checked apart from the other terms. In tests, a final mesh 1.6 times as dense moved 9 barriers by 0.01 eV on average (0.4% of their size, and 0.03 eV at most), and 21 vacancies' formation energies by 0.03 eV on average (1.4% of their size, and 0.13 eV at most). Cells of twice the size moved 14 barriers by 0.09 eV on average (3.0% of their size, and 0.39 eV at most), and 12 vacancies' formation energies by 0.07 eV on average (2.3% of their size, and 0.29 eV at most). VASP in our DFT code's place moved 7 barriers by 0.01 eV on average (0.3% of their size, and 0.02 eV at most), and 4 vacancies' formation energies by 0.01 eV on average (0.3% of their size, and 0.02 eV at most). The search can miss a lower path or form. Of 53 routes that a test searched again, twice as hard and with other potentials, 4 ended with a saddle or a resting form over 0.1 eV lower, and 2 with one that much higher, by up to 23% of the barrier. Binding energies are less sure in proportion. The denser mesh moved 7 of them by 0.03 eV on average (9% of their size, and 0.06 eV at most), and the larger cells moved 10 by 0.04 eV (10%, and 0.14 eV at most).", "host": {"name": "Ti₃SiC₂", "structure": "layered MAX phase", "space_group": "P6_3/mmc (194)", "r²SCAN lattice constants, Å": [3.067, 3.067, 17.681], "r²SCAN bulk modulus, GPa": 193, "supercell": "192 sites, at least 12.27 Å from their images", "formation energy, eV per atom": {"r²SCAN": -0.97, "PBEsol": -0.93, "RPBE": -0.86, "optB86b-vdW": -0.93}, "r²SCAN mean Bader charges, e": {"Ti": 1.62, "Si": -1.04, "C": -1.92}}, "values": {"migration barrier, eV": {"r²SCAN": 1.0, "PBEsol": 0.93, "RPBE": 0.91, "optB86b-vdW": 0.94}, "vacancy's formation energy, eV": {"against pure Si": {"r²SCAN": 2.04, "PBEsol": 2.48, "RPBE": 1.96, "optB86b-vdW": 2.3}}, "activation energy with equilibrium vacancies, eV": {"against pure Si": {"r²SCAN": 3.14, "PBEsol": 3.49, "RPBE": 2.95, "optB86b-vdW": 3.32}}, "binding energy of the lowest pair, eV": {"r²SCAN": -0.1, "PBEsol": -0.07, "RPBE": -0.08, "optB86b-vdW": -0.07}, "activation energy at a fixed concentration of vacancies, eV": {"r²SCAN": 1.1, "PBEsol": 1.01, "RPBE": 0.99, "optB86b-vdW": 1.02}, "r²SCAN binding energy of a pair 5.31 Å apart, eV": -0.1, "the path's highest hop that moves the guest": {"in which": "the guest moves 2.92 Å", "its top over the lowest pair, eV": {"r²SCAN": 1.0, "PBEsol": 0.93, "RPBE": 0.91, "optB86b-vdW": 0.94}}, "directions": "That barrier is for travel within the (0 0 1) plane or any equivalent. No way in all three dimensions was established. A vacancy that goes further than 6.1 Å from the guest wasn't tried, and might open more directions at that barrier.", "agreement": "r²SCAN, PBEsol, RPBE and optB86b-vdW put the migration barrier from 0.91 to 1.00 eV, a spread of 9% of r²SCAN's value."}, "rates": {"about": "Each is log₁₀ of a rate in s⁻¹, as ν exp(−E/kT) with that functional's energy. ν is 2.3 THz, the frequency in a sine-shaped well of the limiting hop's r²SCAN height, length and mass. That leaves out the entropy and the number of equivalent hops, which can add two or more decades, and an error of 0.1 eV is 0.75 decades at 400 °C.", "one pair's passages over the highest saddle": {"100 °C": {"r²SCAN": -1.2, "PBEsol": -0.2, "RPBE": 0.1, "optB86b-vdW": -0.4}, "400 °C": {"r²SCAN": 4.9, "PBEsol": 5.4, "RPBE": 5.6, "optB86b-vdW": 5.3}, "800 °C": {"r²SCAN": 7.7, "PBEsol": 8.0, "RPBE": 8.1, "optB86b-vdW": 7.9}}}, "the lowest form, in r²SCAN": {"form": "The guest is on a site of Si, 0.02 Å from its centre. Empty site: Si (5.3 Å from the guest).", "guest's nearest atoms' distances, Å": {"Ti": [2.79, 2.8, 2.81, 2.81, 2.81, 2.81], "Si": [3.04, 3.04, 3.06, 3.06, 3.07, 3.08]}, "guest's Bader charge, e": 0.75, "guest's Bader volume, Å³": 17.1, "guest's moment, μB": 0.0, "relaxation volume, Å³": 10.1, "atoms around the guest (x y z from it, Å)": "Ti 0.00 -1.81 -2.13; Ti 0.00 -1.81 2.13; Ti 1.58 0.93 -2.13; Ti 1.58 0.93 2.13; Ti -1.58 0.93 -2.13; Ti -1.58 0.93 2.13; Si -3.04 0.14 0.00; Si 3.04 0.12 0.00; Si 1.63 2.59 0.00; Si -1.62 2.59 0.00; Si -1.40 -2.73 0.00; Si 1.40 -2.74 0.00"}, "the highest saddle, in r²SCAN": {"on a hop in which": "the guest moves 2.92 Å", "guest's nearest atoms' distances, Å": {"Ti": [2.54, 2.54, 3.01, 3.01, 3.04, 3.04], "Si": [2.72, 2.82], "C": [3.24, 3.24]}, "guest's Bader charge, e": 0.7, "guest's Bader volume, Å³": 19.7, "guest's moment, μB": 0.0, "relaxation volume, Å³": 12.0, "atoms around the guest (x y z from it, Å)": "Ti -1.03 -0.64 -2.23; Ti -1.03 -0.64 2.23; Si 2.38 1.32 0.00; Si -2.42 -1.45 0.00; Ti 0.63 2.08 2.08; Ti 0.63 2.08 -2.08; Ti 2.15 -0.55 -2.07; Ti 2.15 -0.55 2.07; C 0.59 0.30 3.17; C 0.59 0.30 -3.17"}, "path": {"about": "Energies here are r²SCAN's with the quicker settings, over form A, which is the lowest with the final ones. These hops can be repeated without end, and each round advances the guest by 2.66 Å along [1 -1 0] on average.", "forms": {"A": {"energy, eV": 0.0, "form": "The guest is on a site of Si, 0.02 Å from its centre. Empty site: Si (5.3 Å from the guest)."}, "B": {"energy, eV": 0.14, "form": "The guest is on a site of Si, 0.08 Å from its centre. Empty site: Si (3.0 Å from the guest)."}, "C": {"energy, eV": 0.01, "form": "The guest is on a site of Si, 0.04 Å from its centre. Empty site: Si (5.4 Å from the guest)."}}, "hops": [{"from": "A", "to": "B", "in which": "an atom of Si moves 2.83 Å", "top, eV": 0.83}, {"from": "B", "to": "C", "in which": "an atom of Si moves 3.06 Å", "top, eV": 0.83}, {"from": "C", "to": "B", "in which": "an atom of Si moves 3.06 Å", "top, eV": 0.83}, {"from": "B", "to": "B", "in which": "the guest moves 2.92 Å", "top, eV": 0.98}, {"from": "B", "to": "A", "in which": "an atom of Si moves 2.83 Å", "top, eV": 0.83}]}, "run_times": ["r²SCAN relaxation of the perfect supercell, in our DFT code (192 atoms): 189 s on 16 vCPUs (AMD EPYC).", "r²SCAN single points at the full cutoff, on the fine mesh with a search for lower electronic states, and on the coarse mesh, in our DFT code, 2 runs (191 to 192 atoms): 1,131 to 1,144 s each on 32 vCPUs (AMD EPYC, Intel Xeon).", "single points in PBEsol, RPBE, optB86b-vdW, in our DFT code, 2 runs (191 to 192 atoms): 349 to 435 s each on 8 vCPUs (AMD EPYC, Intel Xeon).", "relaxations of a reference crystal or molecule in each functional, in our DFT code, 10 runs (2 to 12 atoms): 4 to 38 s each on 8 vCPUs (AMD EPYC, Intel Xeon).", "a search for forms and paths with the learned potential PET-OMat-S 1.0, which only proposes structures (191 atoms): 518 s on 8 vCPUs (Intel Xeon).", "a stretch of the search for the lowest path, which is many r²SCAN relaxations and elastic bands, in our DFT code (191 atoms): 251 s on one H100.", "r²SCAN single points at the full cutoff, on the fine mesh with a search for lower electronic states, and on the coarse mesh, in our DFT code, 6 runs (191 to 192 atoms): 51 to 91 s each on one H100.", "single points in PBEsol, RPBE, optB86b-vdW, in our DFT code, 2 runs (191 to 192 atoms): 13 to 67 s each on one H100.", "a search for single sites' forms with the learned potential PET-OMat-S 1.0, which only proposes structures, 2 runs (191 to 192 atoms): 104 to 1,335 s each on 4 vCPUs (AMD EPYC).", "r²SCAN relaxations of one site, in our DFT code, 2 runs (191 to 192 atoms): 210 to 227 s each on 8 vCPUs (AMD EPYC, AMD EPYC 9755)."]}